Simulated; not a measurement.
{"formula": "DySI", "space_group": "Pmmn", "property": "one free layer's structure and bands, and the energy to peel it off the crystal", "method": {"name": "r²SCAN+rVV10, with HSE06 for the gap that is marked so", "program": "our DFT code", "known_error": "In our tests its exfoliation energies lay within the wide scatter of measurements for three crystals and 35% under the one measurement for a fourth, the gaps of 11 monolayers were on average a fifth narrower than tunnelling spectra give on a substrate (which itself narrows them), and the ionisation energies of three dichalcogenides were within 0.15 eV of the usual values on a substrate, so that with the narrow gaps their affinities came out 0.4 to 0.6 eV too large, while wide-gap BN's ionisation energy was 1.5 eV too small. Those tests were all without HSE06."}, "notes": ["The band edges leave out the 4f levels of Dy, which may really lie in the gap and set the ionisation energy or the affinity.", "The layer's values leave out spin–orbit coupling, which can narrow a gap by several tenths of an eV, and move its edges, where they have I states.", "The shortest contact between the crystal's layers is I–I.", "The layer was relaxed with about 14 Å of vacuum between its images, keeping its symmetry, and wasn't tested for distortions or unstable vibrations. Its cell is converged to about 0.3% by its stress, with any steps made between relaxations in fixed cells.", "The space group and the ground state are the bulk crystal's, as are the sizes of the errors in the later notes, though their warnings about the method hold for the layer too.", "The remaining notes are on the crystal's structure and ground state.", "Dy is calculated as trivalent, with its 4f electrons held in the core, so their moment and levels are left out. Its PAW file is pslibrary's, regenerated with an added f projector that was set by agreement with VASP.", "The gap in r²SCAN+rVV10 is usually too narrow, but the 4f levels that are left out, above all Pr's and Tb's, can really lie inside a wide gap, and make the real one narrower still.", "With spin–orbit coupling a gap in r²SCAN+rVV10 is usually too narrow, so it needn't be nearer the real one than the gap without.", "The ground state's values with spin–orbit coupling are our DFT code's without it, plus the changes that VASP finds in r²SCAN, since our DFT code can't add it with our PAW files that hold 4f electrons in the core."], "caution": "Some of these results are doubtful; see the notes after them.", "values": {"exfoliation_energy_meV_per_Å2": 11.9, "exfoliation_energy_meV_per_atom": 44, "layer_band_gap_eV": 3.15, "layer_gap_is_direct": true, "layer_valence_top_at": "Γ", "layer_conduction_bottom_at": "Γ", "layer_band_gap_hse06_eV": 3.7, "layer_ionisation_energy_eV": 6.9, "layer_electron_affinity_eV": 3.75, "layer_magnetic_order_without_4f_moments": "none", "layer_thickness_between_outermost_nuclei_Å": 6.67, "layer_strain_when_freed_percent": {"least": -0.3, "greatest": -0.1}, "layer_spacing_in_the_crystal_Å": 9.15, "shortest_contact_between_layers_Å": 4.22}, "structure": {"free_layer": {"layer_group_in_its_standard_setting": "pmmn", "cell": {"a": 4.153, "b": 5.316, "gamma": 90.0}, "columns": ["element", "x", "y", "height_Å"], "atoms": [["Dy", 0.75, 0.75, -1.129], ["Dy", 0.25, 0.25, 1.129], ["S", 0.75, 0.25, -0.643], ["S", 0.25, 0.75, 0.643], ["I", 0.25, 0.75, -3.333], ["I", 0.75, 0.25, 3.333]], "relaxed_in": "r²SCAN+rVV10"}, "bulk_crystal": {"origin_choice": 2, "cell": {"a": 4.158, "b": 5.33, "c": 9.15}, "sites": [["Dy", "2a", 0.25, 0.25, 0.1219], ["S", "2b", 0.25, 0.75, 0.0717], ["I", "2b", 0.25, 0.75, 0.6379]], "relaxed_in": "r²SCAN+rVV10", "starting_structure": "a calculated one from the Materials Project"}}, "ground_state": {"method": "r²SCAN+rVV10", "program": "our DFT code", "energy_above_hull_meV_per_atom": 0, "magnetic_order_without_4f_moments": "none"}, "notes_on_the_results": {"notes": ["Where the edges lie is less sure than the gap, since other valleys may come close.", "In HSE06, by our DFT code, at the same positions and without spin–orbit coupling, the layer's gap is 3.70 eV, direct or nearly so. The crystal's gap in HSE06 is 3.48 eV.", "The remaining notes are on the crystal's structure and ground state.", "The ground state's band edges weren't searched for again with spin–orbit coupling, so its gap with that may be too wide."]}, "run_times": {"this_property": ["Our DFT code, r²SCAN+rVV10 single point, 5 runs (6 atoms): from 5 s (90 k-points) to 13 s (30 k-points, cell with vacuum) on 4 vCPUs (AMD EPYC), summing to 43 s.", "Our DFT code, r²SCAN+rVV10 relaxation in a fixed cell, 4 runs (6 atoms, 30 k-points, cell with vacuum): from 10 s to 19 s (both of those: 5 steps) on 4 vCPUs (AMD EPYC), summing to 50 s.", "Our DFT code, r²SCAN+rVV10 single point with band energies, 2 runs (6 atoms, 30 k-points, cell with vacuum): 16 s (bands at 25 k-points) and 22 s (bands at 51 k-points) on 4 vCPUs (AMD EPYC).", "Our DFT code, HSE06 single point with band energies, 2 runs (6 atoms): 85 s (64 k-points, bands at 4 k-points) and 1.7 min (18 k-points, bands at 5 k-points, cell with vacuum) on 16 vCPUs (AMD EPYC).", "Together these used 59 vCPU-minutes."]}}